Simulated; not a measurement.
{"formula": "Pr2Be2GeO7", "space_group": "P-42_1m", "property": "surface energy and band edges", "of": {"face": "(2 0 1)", "termination": "2 O, with O at 0.27 Å beneath it as cut"}, "method": {"name": "r²SCAN on a slab, with HSE06 for the band edges that are marked so", "program": "our DFT code", "known_error": "In our tests on ten faces, ionisation energies were on average 0.4 eV off in HSE06 and 0.8 in r²SCAN, and up to 1.1 and 1.7 too low (MgO), and seven faces' affinities 0.3 and 0.4 eV off on average, and up to 0.9 and 1.2; the surface energy is untested."}, "notes": ["The band edges are the crystal's own, and leave out the face's states in the gap.", "The cut breaks 10.5 Pr–O (2.39 to 2.67 Å), 4.2 Be–O (1.58 to 1.73 Å) and 2.1 Ge–O (1.75 Å) bonds per nm², for the two new faces together.", "The band edges leave out the 4f levels of Pr, which may really lie in the gap and set the ionisation energy or the affinity.", "The slab is bare and stoichiometric. A learned potential (PET-OMat) chose its cut and starting positions, from which r²SCAN relaxed it, with its middle held. A reconstruction may have been missed.", "The remaining notes are on the crystal's structure and ground state.", "Pr is calculated as trivalent, with its 4f electrons held in the core, so their moment and levels are left out. Its PAW file is pslibrary's, regenerated with an added f projector that was set by agreement with VASP.", "Pr's filled 4f level can really lie above the anions' bands, and narrow the gap greatly.", "The gap in r²SCAN is usually too narrow, unless a real 4f level lies inside it."], "caution": "Some of these results are doubtful; see the notes after them.", "values": {"surface_energy_J_per_m2": 1.22, "ionisation_energy_eV": 6.35, "electron_affinity_eV": 1.31, "ionisation_energy_hse06_eV": 7.07, "electron_affinity_hse06_eV": 0.98, "gap_at_face_eV": 4.16, "filled_surface_states_above_valence_top_eV": 0.37, "empty_surface_states_below_conduction_bottom_eV": 0.5, "tensile_surface_stress_averaged_over_directions_N_per_m": 1.4, "outer_atoms_move_out_from_slab_middle_A": {"O": {"least": -0.32, "greatest": -0.15}}}, "structure": {"cell": {"a": 7.627, "c": 4.925}, "sites": [["Pr", "4e", 0.1597, 0.6597, 0.4956], ["Be", "4e", 0.367, 0.867, 0.0392], ["Ge", "2a", 0, 0, 0], ["O", "2c", 0, 0.5, 0.8324], ["O", "4e", 0.3583, 0.8583, 0.7196], ["O", "8f", 0.0769, 0.1732, 0.7987]], "relaxed_in": "r²SCAN", "starting_structure": "a measured one from the Crystallography Open Database", "slab": {"atoms": 144, "thickness_A": 18.1, "surface_cell": {"a": 7.63, "b": 12.46, "gamma": 90.0}}}, "ground_state": {"method": "r²SCAN", "program": "our DFT code", "energy_above_hull_meV_per_atom": 0, "magnetic_order_without_4f_moments": "none"}, "notes_on_the_results": {"notes": ["Relaxing moves O atoms by up to 1.2 Å, so the values are of a face that has rearranged, and may no longer end as it was cut.", "Another cut of this face gives 1.24 J/m²."]}, "run_times": {"this_property": ["The learned potential PET-OMat, first guess at the structure, which DFT may not use (24 atoms): 15 s on 4 vCPUs (AMD EPYC).", "The learned potential PET-OMat, screening and relaxations of candidate slabs, 4 runs (at most 128 atoms): from 2.6 min (1 face) to 12 min (12 faces) on 16 vCPUs (AMD EPYC), summing to 21 min.", "Our DFT code, r²SCAN relaxation in a fixed cell, 8 runs (cell with vacuum): from 41 s (72 atoms, 12 k-points, 5 steps) to 2.1 min (144 atoms, 6 k-points, 7 steps) on 16 vCPUs (AMD EPYC), summing to 10 min.", "Our DFT code, r²SCAN single point, 14 runs: from 18 s (96 atoms, 2 k-points, cell with vacuum) to 2.4 min (72 atoms, 66 k-points, cell with vacuum) on 16 vCPUs (AMD EPYC), summing to 11 min.", "Our DFT code, r²SCAN single point, 5 runs: from 16 s (24 atoms, 48 k-points) to 38 s (48 atoms, 6 k-points, cell with vacuum) on 4 vCPUs (AMD EPYC), summing to 1.9 min.", "Our DFT code, r²SCAN single point with band energies, 4 runs (cell with vacuum): from 63 s (72 atoms, 15 k-points, bands at 22 k-points) to 2.9 min (144 atoms, 6 k-points, bands at 14 k-points) on 16 vCPUs (AMD EPYC), summing to 8.6 min.", "Our DFT code, r²SCAN single point with band energies, 2 runs (24 atoms, bands at 1 k-point): 10 s (16 k-points) and 13 s (45 k-points) on 4 vCPUs (AMD EPYC).", "Our DFT code, HSE06 single point with band energies (24 atoms, 16 k-points, bands at 1 k-point): 40 s on 16 vCPUs (AMD EPYC).", "Our DFT code, HSE06 single point, 2 runs (96 atoms, 2 k-points, cell with vacuum): 15 to 29 min each on 32 vCPUs (AMD EPYC).", "Our DFT code, HSE06 single point, 2 runs (cell with vacuum): 11 min (48 atoms, 6 k-points) and 92 min (72 atoms, 4 k-points) on 16 vCPUs (AMD EPYC).", "Together these used 65 vCPU-hours.", "These runs were for 5 cuts of its faces together."]}}